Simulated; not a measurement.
{"material": "amorphous B₅₂Si₄₈ oxide", "nominal_atomic_percent": {"B": 18.98, "O": 63.5, "Si": 17.52}, "how_its_cells_were_made": "The learned potential PET-MAD-S 1.6 cooled 6 melts of about 100 atoms (starting temperature 3700 to 4500 K) at 100 to 120 K/ps, with its pressure corrected to DFT's, to 45% of their starting temperature, and then to 300 K in a few ps. VASP, in r²SCAN+rVV10 without spin, then relaxed each glass's atoms and volume at 0 K. Springs kept the hot anions from pairing. So fast a quench leaves more disorder than a real glass has, and the composition may really crystallise or unmix.", "caution": "Some of these results are doubtful; see the notes after them.", "cells": 6, "density": {"method": "The volume that VASP's r²SCAN+rVV10 gave after the learned potential's quench.", "known_error": "It was 4% from the measured density (root mean square) in 45 oxide glasses and dense films.", "g_per_cm3": 2.12}, "thermal_conductivity": {"method": "Calculated by the harmonic theory of Allen and Feldman, in r²SCAN+rVV10 without spin, by our plane-wave PAW DFT code. That relaxed each cell's atoms again at its volume, to 0.003 eV/Å, and found its force constants by perturbation theory, at 500 eV and Γ. They were interpolated to 4×4×4 wavevectors, with the long-ranged forces of the Born charges. A mode's diffusivity sums its couplings to the others by the heat flux, and we gave that sum's delta function a Gaussian's standard deviation of 1.7 to 1.9 meV, which is four spacings of the lower half of the modes. The modes have Bose–Einstein statistics, and the structure is frozen at every temperature. Anharmonicity, the long free paths of sound waves, any electrons' heat and a film's interfaces are left out.", "known_error": "It usually reads low, and it failed its check on films. For about 55 bulk oxide glasses at room temperature, it gave a median 0.8 of the measured value, and 0.65 to 1.1 for eight in ten. About a quarter of those were measured as diffusivities, which we multiplied by our own heat capacities. For 19 oxide and nitride films the median was 0.8 too, but that range was 0.5 to 1.6, and it predicted the changes between one laboratory's films no better than assuming none. In–Zn and In–Ga–Zn oxides read 0.45 to 0.75, and no oxide of Hf or Zr could be checked. Other temperatures are nearly unchecked, and the cold values can be much lower still, as Si₃N₄'s was at 100 K.", "numerical_tests": "In tests on three to fourteen oxide cells each, other k-points, a higher cutoff or HSE06 moved the value at 300 K by under 2%. Twice the atoms moved Al₂O₃'s by 2%, and SiO₂'s by −1 ± 8%. VASP's force constants, with our own sum, agreed within 3% in two cells.", "cautions": ["Some of these results are doubtful; see the notes after them."], "at_300_k_w_per_m_k": 0.703, "its_standard_error_over_the_cells": 0.03, "by_cell_at_300_k_w_per_m_k": {"1": 0.822, "2": 0.639, "3": 0.693, "4": 0.693, "5": 0.687, "6": 0.683}, "thermal_diffusivity_at_300_k_mm2_per_s": 0.417, "by_temperature_w_per_m_k": {"100 K": 0.348, "150 K": 0.475, "200 K": 0.57, "250 K": 0.644, "300 K": 0.703, "400 K": 0.79, "500 K": 0.85, "600 K": 0.893}, "notes_on_the_results": {"cautions": ["In cell 3, some interpolated modes away from Γ are imaginary, and are left out."]}}, "minimum_thermal_conductivity": {"method": "Cahill and Pohl's formula, for comparison, with the speeds of sound from Voigt's averages of VASP's r²SCAN+rVV10 elastic constants. For those a learned potential proposed how the ions follow a strain.", "known_error": "For about 75 oxides and nitrides, the value at 300 K was a median 1.0 times the measured one, and 0.7 to 1.6 for eight in ten. Such cells' Young's moduli average about a fifth under the measured ones, so the speeds are probably a tenth low.", "longitudinal_and_transverse_speeds_km_per_s": [4.85, 2.87], "at_300_k_w_per_m_k": 0.94, "at_high_temperature_w_per_m_k": 1.0}, "thermodynamics": {"method": "Our harmonic sums over the same r²SCAN+rVV10 modes of our DFT code, at constant volume.", "known_error": "They weren't checked against measurements. They leave out anharmonicity, expansion, the glass transition and the configurational entropy.", "heat_capacity_j_per_g_k": {"100 K": 0.298, "150 K": 0.448, "200 K": 0.58, "250 K": 0.696, "300 K": 0.796, "400 K": 0.958, "500 K": 1.08, "600 K": 1.16}, "vibrational_entropy_at_300_k_j_per_k_and_mole_of_atoms": 13.7, "zero_point_energy_mev_per_atom": 117.0}, "vibrations": {"method": "Our sums over the same harmonic r²SCAN+rVV10 modes and Allen–Feldman diffusivities of our DFT code, with the cells pooled. A participation ratio is 1 where all atoms share a mode's energy equally.", "known_error": "They weren't checked against measurements. In four cells of various glasses, VASP's wavenumbers agreed within about 5 cm⁻¹ (root mean square). So small a cell describes the lowest band poorly, and overstates a localised mode's participation ratio.", "columns": ["per cent of the modes", "their mean diffusivity in mm²/s", "per cent of the conductivity at 300 K", "their mean participation ratio at Γ", "per cent of the infrared intensity at Γ, by the Born charges of every cell"], "by_wavenumber_per_cm": {"0 to 100": [7.5, 0.678, 22.3, 0.44, 0.0], "100 to 200": [10.6, 0.533, 23.8, 0.42, 0.1], "200 to 300": [9.5, 0.452, 16.8, 0.41, 0.4], "300 to 400": [9.8, 0.401, 13.7, 0.43, 1.8], "400 to 500": [9.1, 0.321, 8.9, 0.41, 4.7], "500 to 600": [6.6, 0.241, 4.0, 0.34, 2.9], "600 to 700": [8.2, 0.242, 4.1, 0.24, 3.9], "700 to 800": [5.9, 0.294, 2.9, 0.31, 2.8], "800 to 900": [4.2, 0.194, 1.1, 0.25, 3.2], "900 to 1000": [5.0, 0.137, 0.7, 0.21, 7.0], "1000 to 1100": [5.5, 0.147, 0.6, 0.16, 16.5], "1100 to 1200": [4.8, 0.154, 0.4, 0.15, 11.3], "1200 to 1300": [2.9, 0.126, 0.1, 0.1, 11.6], "1300 to 1400": [5.4, 0.277, 0.4, 0.16, 22.5], "1400 to 1500": [4.0, 0.343, 0.3, 0.16, 9.1], "1500 to 1600": [0.9, 0.188, 0.0, 0.09, 1.6], "1600 to 1700": [0.1, 0.154, 0.0, 0.03, 0.2], "2000 to 2100": [0.1, 0.013, 0.0, 0.02, 0.4]}}, "dielectric_response": {"method": "Perturbation theory in r²SCAN+rVV10 by our DFT code, on a shifted 2×2×2 mesh, with the ions' part from the harmonic modes at Γ. One soft mode can dominate that part in a cell, so these are medians over every cell.", "known_error": "These weren't themselves checked against measurements. In 356 oxide cells both constants were a median 2% above those of a method in VASP, whose static constant erred by about 25% against measured oxides. That one was 1.6 to 1.8 times too high for five of nine films with much La or Zr, and only 0.4 to 0.6 of the four highest measured constants, those of Nb₂O₅, SrTa₂O₆, LaLuO₃ and a bismuth borate.", "electronic_dielectric_constant": 2.19, "static_dielectric_constant": 3.66, "mean_born_charges_e": {"B": 2.22, "O": -1.57, "Si": 3.26}}, "notes_on_the_results": {"caution": ["In these cells, as last relaxed in r²SCAN+rVV10 by our DFT code, boron has only two neighbours within 2 Å at 2 of 114 sites. The learned potential's fast quench often leaves such atoms, which a real glass needn't have. In r²SCAN+rVV10, cells with them typically have a harmonic mode at 1,800 to 2,100 cm⁻¹, which cells without them lack."]}, "run_times": ["r²SCAN+rVV10 relaxation, perturbation theory with a field and Allen–Feldman sums in our DFT code, 6 runs (96 to 104 atoms): 310 to 456 s each on 16 vCPUs (AMD EPYC)."]}